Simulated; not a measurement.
{"fragment": "CH4", "formula": "CH4", "face": "Mo₃Si(110)", "about": "Part of a network of reactions for the thermal atomic layer deposition of Mo3Si on itself. The slab was cut from the crystal at rev-vdW-DF2's lattice (a = 4.891 Å), and is 6.7 Å thick, with its lowest 44% of atoms held and Si outermost. In rev-vdW-DF2 it had the lowest surface energy of 15 endings of 5 low-index faces that aren't polar, each in its smallest cell, at chemical potentials midway between those of the film's equilibria with its two neighbouring solids. In rev-vdW-DF2's tests of this slab with Cl, CO and an adatom, a finer k-mesh than the energies' moved an energy of adsorption by up to 0.008 eV (0.5%), a wider cell (where the site was the same) by 0.005 eV (0.3%), and more held layers by 0.05 eV (3.1%), where the percentages are of those energies' mean size.", "method": "Plane-wave PAW DFT. rev-vdW-DF2 made the structures and vibrations, from starts that learned potentials proposed, and r²SCAN+rVV10, optB88-vdW and RPBE are single points on those structures. optB88-vdW is close kin to rev-vdW-DF2, so their agreement shows little, and RPBE has no dispersion, so it binds large fragments too weakly. A star marks what is adsorbed. Each fragment is alone in its cell on a clean face, where a film that grows is crowded and rough. Energies are electronic, with no zero-point energy unless they say so. The slab is Mo48Si24, with its lowest 32 atoms held, in a cell of 1.35 nm² by 25 Å, with a dipole correction. Its k-mesh is 2×2 shifted for structures and 3×3 shifted for energies, which are extrapolated from a Gaussian smearing of 0.2 eV. Each energy had a search for lower electronic states. rev-vdW-DF2's also tested for a magnet, and the other methods have spin only where it found one. Free molecules and solids were relaxed in rev-vdW-DF2 too, in cells and meshes of their own, and each method has one cutoff for them and the slab. Atoms count as bonded within 1.22 times the sum of their covalent radii plus 0.1 Å, and hollows of different stacking aren't told apart. Wavenumbers are with the slab held still, so by the reduced mass the stretch of a bond to one of its atoms is too low, by up to about half where that atom is much the lighter.", "search": "The learned potential PET-MAD relaxed 32 starts, which were made by docking it at random sites. It then tried 16 changes to the lowest. Another learned potential relaxed 96 more starts. DFT relaxed 5 of the proposed structures.", "known_errors": ["Against 9 binding energies of H, O and small molecules on Ru, Rh and Ir, derived from measurements, the mean absolute error was 0.33 eV (29% of the mean size) in rev-vdW-DF2, 0.49 (43%) in r²SCAN+rVV10, 0.33 (29%) in optB88-vdW and 0.29 (25%) in RPBE. In rev-vdW-DF2, all of them were too strong. RPBE's error is mostly that of NH₃ and two alkanes, which it binds too weakly or not at all. In rev-vdW-DF2, 7 differences between them of over 0.2 eV (0.61 on average) were 25% off, and 100% had the right sign. So rev-vdW-DF2 missed our pass mark (0.2 eV and 25%, with differences under 50% off and 85% right in sign). Trends between faces are barely tested. No measured case had a halogen, a precursor or a large ligand, or was on Mo or a compound.", "A random 75 early fragments were searched again, about three times as hard and from another seed. In rev-vdW-DF2 that found a state over 0.1 eV lower (3% of a mean formation energy) in 6 of them, by at most 0.8 eV. The larger ones among them had had about 50 to 65 starts on PET-MAD, where later ones have 112."], "adsorption_energy_eV": {"reaction": "CH4(g) → CH4*", "rev-vdW-DF2": -0.14, "r²SCAN+rVV10": -0.16, "optB88-vdW": -0.18, "RPBE": 0.09, "range": "0.27 eV, 189% of their mean size (0.04 eV without RPBE)", "signs": "differ, but only by RPBE's"}, "desorption": {"about": "Whole, by detailed balance with an ideal gas, assuming that every collision sticks with no barrier, on 15 sites a nm². It may react sooner. The adsorbate's atoms vibrate harmonically on a rigid slab, with imaginary modes and those under 50 cm⁻¹ raised to that, which understates the entropy of what is loosely bound.", "°C": [200, 300, 400], "rev-vdW-DF2_zero_point_change_on_adsorbing_eV": 0.01, "free_energy_of_adsorption_at_10_Pa_eV": {"rev-vdW-DF2": [0.64, 0.79, 0.94], "r²SCAN+rVV10": [0.62, 0.77, 0.92], "optB88-vdW": [0.61, 0.76, 0.9]}, "log10_rate_constant_per_s": {"rev-vdW-DF2": [11.2, 11.2, 11.3], "r²SCAN+rVV10": [10.9, 11.0, 11.1], "optB88-vdW": [10.8, 10.9, 11.0], "range": [0.4, 0.3, 0.3]}, "unbound_at_this_structure_or_too_weakly_bound_for_a_rate_in": ["RPBE"]}, "in_rev-vdW-DF2": {"bonded": "no bond to the slab", "bonds_to_the_slab_Å": "none, and the nearest contact is 3.14 Å", "own_bonds_Å": {"C1–H2": 1.1, "C1–H3": 1.1, "C1–H4": 1.1, "C1–H5": 1.1}, "bader_charge_e": -0.03, "bader_charges_e": {"C1": -0.01, "H2": -0.0, "H3": 0.0, "H4": 0.0, "H5": -0.01}, "work_function_eV": {"clean": 4.7, "with_it": 4.64}, "largest_move_of_a_slab_atom_Å": 0.01, "wavenumbers_cm-1": "39i 39 54 66 79 90 1272 1283 1289 1499 1500 2927 3024 3044 3054", "structure_Å": "C1 0.00 0.00 3.04; H2 0.44 0.65 2.27; H3 0.80 -0.45 3.64; H4 -0.67 0.59 3.68; H5 -0.58 -0.80 2.56"}, "run_times": ["a search for a fragment's poses with the learned potential PET-MAD (77 atoms): 141 s on 16 vCPUs (AMD EPYC).", "relaxations with a learned potential, and not DFT (77 atoms): 8 s on one shared H100.", "rev-vdW-DF2 relaxation of a slab, 6 runs (72 to 77 atoms): 31 to 322 s each on 16 vCPUs (AMD EPYC).", "rev-vdW-DF2 single point on a slab, with a search for lower electronic states, 3 runs (72 to 77 atoms): 15 to 490 s each on 16 vCPUs (AMD EPYC).", "r²SCAN+rVV10 single point on a slab, with a search for lower electronic states, 2 runs (72 to 77 atoms): 108 to 192 s each on 16 vCPUs (AMD EPYC).", "optB88-vdW single point on a slab, with a search for lower electronic states, 2 runs (72 to 77 atoms): 43 to 86 s each on 16 vCPUs (AMD EPYC).", "RPBE single point on a slab, with a search for lower electronic states, 2 runs (72 to 77 atoms): 35 to 56 s each on 16 vCPUs (AMD EPYC).", "rev-vdW-DF2 force constants of an adsorbate by finite differences in the DFT code (77 atoms): 812 s on 16 vCPUs (AMD EPYC)."]}